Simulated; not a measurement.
{"formula": "Sc6CuIn5", "space_group": "Cmmm", "property": "electric field gradients and quadrupole couplings", "method": {"name": "r²SCAN", "program": "dft", "known_error": "In our tests on 74 crystals, none a known magnet or with a U, 83 quadrupole couplings lay typically 10% from the measured ones, but small ones can be far off, and in four salts with nearly degenerate d orbitals Fe's Mössbauer splittings were mostly 1.6 to 3 times too large."}, "notes": ["The gradients are for atoms at rest. Vzz is the tensor's principal value of largest size. A coupling is the size of eQVzz/h, for the isotope's tabulated quadrupole moment Q (Stone, IAEA, INDC(NDS)-0833, 2021). A site's number counts its element's sites in the structure's order.", "Spin–orbit coupling is left out, which can move the gradients at and beside In. In our tests it moved some heavy elements' by next to nothing, and Bi's in Bi₂Se₃ by over half.", "The gradients are those of the magnetic state, whose order, uneven filling of the orbitals or slight distortion can give a site a gradient or an asymmetry that the structure's symmetry forbids. Where it makes a site's atoms differ, the largest is given. An NQR line leaves out the hyperfine field of that order, which would split it."], "caution": "Some of these results are doubtful; see the notes after them.", "structure": {"cell": {"a": 4.53, "b": 13.627, "c": 8.335}, "sites": [["Sc", "4k", 0, 0, 0.2396], ["Sc", "8n", 0, 0.336, 0.2439], ["Cu", "2b", 0.5, 0, 0], ["In", "2c", 0.5, 0, 0.5], ["In", "4i", 0, 0.1628, 0], ["In", "4j", 0, 0.167, 0.5]], "relaxed_in": "r²SCAN", "starting_structure": "a calculated one from the Alexandria database"}, "values": {"sites": {"Sc1": {"Vzz_1e21_V_per_m2": 1.19, "asymmetry": 0.23, "isotope": "45Sc", "quadrupole_coupling_size_MHz": 6.33, "highest_NQR_line_MHz": 1.35}, "Sc2": {"Vzz_1e21_V_per_m2": 1.1, "asymmetry": 0.11, "isotope": "45Sc", "quadrupole_coupling_size_MHz": 5.86, "highest_NQR_line_MHz": 1.25}, "Cu": {"Vzz_1e21_V_per_m2": -0.49, "asymmetry": 0.23, "Vzz_axis": "along c", "isotope": "63Cu", "quadrupole_coupling_size_MHz": 2.62, "highest_NQR_line_MHz": 1.32}, "In1": {"Vzz_1e21_V_per_m2": -12.2, "asymmetry": 0.15, "isotope": "115In", "quadrupole_coupling_size_MHz": 227, "highest_NQR_line_MHz": 37.8}, "In2": {"Vzz_1e21_V_per_m2": -11.1, "asymmetry": 0.04, "isotope": "115In", "quadrupole_coupling_size_MHz": 206, "highest_NQR_line_MHz": 34.4}, "In3": {"Vzz_1e21_V_per_m2": -11.4, "asymmetry": 0.1, "isotope": "115In", "quadrupole_coupling_size_MHz": 213, "highest_NQR_line_MHz": 35.4}}}, "ground_state": {"method": "r²SCAN", "program": "dft", "energy_above_hull_meV_per_atom": 48, "magnetic_order": "antiferromagnetic", "kind_of_order_is_decided_in_this_method": false}, "notes_on_the_results": {"notes": ["At Cu, a coarser mesh of k-points changes the gradient by 24%.", "By Löwdin's projections, Cu's d orbitals hold 9.72 electrons, and dxy + dx²−y² − (dxz + dyz)/2 − dz² is +0.02, with z along the axis of Vzz. These counts move charge from anions to cations, so they compare only between sites with like neighbours, and to about 0.03 electron. A positive imbalance makes Vzz more positive, but uneven p orbitals, which aren't counted, often outweigh it.", "At Sc1, Sc2, In1, In2 and In3, a coarser mesh of k-points may change the gradient by up to a quarter, or by 0.04 × 10²¹ V/m² where it is small.", "The remaining notes are on the crystal's structure and ground state.", "The magnetic order is undecided, since the lowest states are too close to rank with confidence. DFT often gives a metal weak moments that the real one lacks, so this one's may not be real."]}, "run_times": {"this_property": ["r²SCAN single point with electric field gradients, 2 runs (12 atoms, spin-polarised): 71 s (384 k-points) and 98 s (750 k-points) on 16 vCPUs (AMD EPYC).", "r²SCAN single point (12 atoms, 384 k-points, spin-polarised): 95 s on 16 vCPUs (AMD EPYC).", "Together these used 70 vCPU-minutes."]}}